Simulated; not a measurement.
{"reaction": "[Ga(C₃H₄N₂)(H₂O)₅]³⁺ + C₃H₄N₂ ⇌ [Ga(C₃H₄N₂)₂(H₂O)₄]³⁺ + H₂O", "what": "Binding of C₃H₄N₂, to give Ga(III) with 2 × pyrazole, at a net charge of +3", "ligand": {"name": "pyrazole", "as_a_neutral_molecule": "C₃H₄N₂", "SMILES_without_its_movable_protons,_and_with_its_donors_numbered": "c1cc[n-:1][n:2]1"}, "about": "An equilibrium in water at 25 °C and infinite dilution, of the sort that decides what wet etches, cleans and polishes dissolve and keep in solution. A complex here has one central atom, and is given in its lowest form found, with whatever number of bound waters that has. Ions and ligands are crossed to fill series, so many of these species would really precipitate, polymerise or react further, or form too slowly to be seen, and none of that is considered.", "series": ["Binding of C₃H₄N₂, to give M(III) with 2 × pyrazole, at a net charge of +3", "Binding of L, with a charge of 0, to give Ga(III) with 2 × L, at a net charge of +3", "Binding of C₃H₄N₂, to give Ga(III) with n × pyrazole, at a net charge of +3"], "method": {"solvent": "There are two models of the water, both inside a continuum. The fuller one gives each solute 12 explicit outer waters, beyond any that are bound to its centre. The other has no outer waters. The continuum has no hydrogen bonds, and hydrates small or highly charged ions too weakly, so without outer waters a reaction that neutralises charge is often too favourable by many powers of ten.", "structures": "The learned potential OrbMol-v2, with a cheap continuum and corrections from DFT, searched the number of bound waters, the donors, the protons' places, the shape and the conformation. The lowest forms were then relaxed in B3LYP-D4 by PySCF, in C-PCM water with SMD's radii, with def2-SVP on H to F, def2-TZVP on heavier atoms (less the main groups' f functions), and diffuse functions on N, chalcogens and halogens. They were ranked by their free energy in ωB97M-V, the main method, less 8 kJ/mol for each bound water, which is our estimate of its gain from outer waters. The lowest was given outer waters, as were any close second and any likely form with one or two more bound waters, which may last only among outer ones. The lowest of those was then taken, by that method and the potential's vibrations, or by DFT's own where those were in doubt. It's used in every method. The model with no outer waters uses the form from which that cluster was begun, which needn't be its own lowest. Except under its clusters, a species is described below as it is with no outer waters.", "outer_waters": "The learned potential searched about 250 arrangements of the outer waters on that form, and B3LYP-D4 relaxed the whole of the likeliest cluster in which the solute keeps its protons and ligands. Its vibrations are from one-sided differences of DFT's forces, less the potential's estimate of their anharmonic error. A solute X has the chemical potential of X(H₂O)₁₂, less that of (H₂O)₁₂ at a twelfth of the liquid's concentration. One minimum so stands for the liquid's many arrangements. Bound waters may come off as it relaxes, which leaves more than 12 outer ones, and those further ones are subtracted at water's own chemical potential. The solute's conformation isn't searched again among the waters, so it may keep an inner hydrogen bond that they would really open. A free ligand, or an ion with only water's ligands, usually has the mean of two or three independent searches. Any CCSD(T) value with outer waters is ωB97M-V's, plus what CCSD(T) changes in the reaction without them, in which each proton is for this counted as H₃O⁺ less H₂O. There is none if a species has another form among the waters.", "free_energies": "All methods share the terms for nuclear motion: a rigid rotor with B3LYP-D4's unscaled harmonic vibrations, from differences of its forces, with Grimme's free-rotor entropy for modes under about 100 cm⁻¹. Small imaginary wavenumbers, which waters' nearly free turns often give, count as real. The terms include the spin's multiplicity and the symmetry number, which for a complex and its clusters is that of its donors on the nearest ideal polyhedron, halved if it's chiral and its ligand isn't. A linear complex has the whole molecule's, if that is larger. Other forms, conformers and orbital degeneracy aren't counted. Solutes are at 1 mol/L, and water is the pure liquid.", "energies": "Final energies are single points by PySCF, in the def2-TZVPD basis with density fitting, in SMD's continuum of water at 25 °C, with SMD18's radii for Br and I and at least 2 Å for each metal. Elements past Kr have def2's scalar-relativistic core potentials, and there is no other relativity, no spin–orbit coupling and no counterpoise correction. The second continuum is C-PCM, with 1.2 times the van der Waals radii (1.32 Å for H, and at least 2.4 Å for metals) and no surface tensions. The values in a vacuum are on the same structures. There most ions with two or more negative charges don't bind their last electrons, which only the basis holds in.", "water": "With outer waters, a water molecule's chemical potential is the step from (H₂O)₁₂ to (H₂O)₁₃, by the means of about 16 searches of each. Without them, it's that of one molecule in the continuum, at 55.34 mol/L.", "properties": "Charges, spins and Wiberg's bond orders are of ωB97M-V's orbitals in SMD, in intrinsic atomic orbitals that are built on the free atoms' Hartree–Fock orbitals. The frontier levels are that calculation's too, where the lowest empty one is often a diffuse state, and the dipole is about the centre of mass.", "tests": "Of 464 species that were searched again with twice the starts, 13 came out over 14 kJ/mol lower with outer waters, which is 2.5 powers of ten in a constant, and 13 as much higher. The largest fall was 25 kJ/mol. Of 925 searches of outer waters on ions that had several, 1 ended over 25 kJ/mol above their middle one, or the lower of two. Such a stray is left out, but wouldn't be noticed in a complex with a ligand, which nearly always has only one. In 189 reactions with no outer waters, ωB97M-V/def2-QZVPPD was 2.9 kJ/mol from the main method on average (4.2% of their free energies' mean size). In 189 reactions with no outer waters, ωB97M-V by Psi4 was 0.9 kJ/mol from the main method on average (1.3% of their free energies' mean size).", "runs": "The runs below include those on rival forms, whose warnings needn't apply to the forms that are used."}, "results": [{"model": "with 12 outer waters", "equation": "[Ga(C₃H₄N₂)(H₂O)₅]³⁺ + C₃H₄N₂ ⇌ [Ga(C₃H₄N₂)₂(H₂O)₄]³⁺ + H₂O", "known_error": "Against 553 binding constants that were measured, or follow from measured constants, ωB97M-V's values with 12 outer waters were 2.5 powers of ten off on average (50% of their mean size), with a mean error of +1.8. The other methods' average misses were: PBE0-D3(BJ) 3.3, r²SCAN-D4 2.9, CCSD(T) 2.5 (on 131). Between like-charged cases that differ only in the ion or the ligand, the 2741 changes were off by 67% of their measured mean size, and 92% of the 1754 of a power of ten or more had the right sign. Within one oxidation state, the 2708 changes were off by 67% of their measured mean size, and 92% of the 1736 of a power of ten or more had the right sign. The check of ωB97M-V, whose marks were 2 powers of ten, 50% and 85%, was missed. For the 270 with a ligand that we class, like this one, as binding by one donor, the mean error was +0.3, with a standard deviation of 1.9. For the 7 with this ion, the mean error was +3.3, with a standard deviation of 3.2. Too few have this case's charges or this ligand to give an error for those.", "scatter": "Independent searches of one solute's outer waters scatter by about 6 kJ/mol, which here is a standard deviation of about 1.5 in the value.", "log₁₀ K of binding": {"ωB97M-V": 2.9, "PBE0-D3(BJ)": 3.0, "r²SCAN-D4": 2.8}, "agreement": "The 3 methods agree in sign, and span 0.2, or 7% of ωB97M-V's value. They share the structures and the model of the water, whose errors aren't in that spread."}, {"model": "with no outer waters", "equation": "[Ga(C₃H₄N₂)(H₂O)₅]³⁺ + C₃H₄N₂ ⇌ [Ga(C₃H₄N₂)₂(H₂O)₄]³⁺ + H₂O", "known_error": "Against 553 binding constants that were measured, or follow from measured constants, ωB97M-V's values with no outer waters were 9.3 powers of ten off on average (185% of their mean size), with a mean error of +9.3. The other methods' average misses were: PBE0-D3(BJ) 10.0, r²SCAN-D4 10.1, LC-ωPBE-D3(BJ) 10.4, CCSD(T) 9.1 (on 188). Between like-charged cases that differ only in the ion or the ligand, the 2741 changes were off by 121% of their measured mean size, and 93% of the 1754 of a power of ten or more had the right sign. Within one oxidation state, the 2708 changes were off by 120% of their measured mean size, and 93% of the 1736 of a power of ten or more had the right sign. The check of ωB97M-V, whose marks were 2 powers of ten, 50% and 85%, was missed. For the 270 with a ligand that we class, like this one, as binding by one donor, the mean error was +6.9, with a standard deviation of 5.1. For the 7 with this ion, the mean error was +16.2, with a standard deviation of 8.6. Too few have this case's charges or this ligand to give an error for those.", "log₁₀ K of binding": {"ωB97M-V": 3.2, "PBE0-D3(BJ)": 3.7, "r²SCAN-D4": 2.9, "LC-ωPBE-D3(BJ)": 4.4}, "agreement": "The 4 methods agree in sign, and span 1.5, or 47% of ωB97M-V's value. They share the structures and the model of the water, whose errors aren't in that spread.", "in_another_continuum": {"ωB97M-V in C-PCM": 5.6}}], "free_energy's_parts_kJ_per_mol": {"ωB97M-V energy in a vacuum": -171.3, "ωB97M-V SMD solvation": 133.6, "B3LYP-D4 nuclear motion, with spin and symmetry": 19.2, "total with no outer waters": -18.4, "ωB97M-V change to the model with outer waters": 1.8, "total with 12 outer waters": -16.7}, "species": [{"species": "[Ga(C₃H₄N₂)(H₂O)₅]³⁺", "spin": "singlet", "coordination_number": 6, "shape": "octahedral", "opposite_each_other": ["H₂O and H₂O", "H₂O and H₂O", "H₂O and ring N of C₃H₄N₂"], "bonds_to_the_centre": [{"donor": "ring N of C₃H₄N₂", "B3LYP-D4_lengths_Å": [1.99], "ωB97M-V_bond_orders": [0.5]}, {"donor": "H₂O", "B3LYP-D4_lengths_Å": [2.001, 2.014, 2.014, 2.019, 2.021], "ωB97M-V_bond_orders": [0.4, 0.4, 0.39, 0.39, 0.38]}], "ωB97M-V_charges_e": {"Ga": 1.39, "C₃H₄N₂": 0.35, "H₂O, on average": 0.25}, "the_ligands'_movable_protons_are_on": {"ring N": 1}, "most_positive_proton": {"on": "O", "ωB97M-V_charge_e": 0.459, "B3LYP-D4_bond_length_Å": 0.974}, "ωB97M-V_levels_eV": {"highest filled": -10.309, "lowest empty": 0.139}, "ωB97M-V_dipole_D": 13.35, "ωB97M-V_SMD_solvation_energy_kJ_per_mol": -1845.6, "B3LYP-D4_zero_point_energy_kJ_per_mol": 526.1, "symmetry_number": 4, "searched": {"relaxations by the learned potential": 528, "constitutions ranked by DFT": 13, "forms that DFT began to relax": 5}, "its_clusters_with_outer_waters": [{"hydrogen_bonds_given_to_the_outer_waters": 11, "hydrogen_bonds_taken_from_them": 0, "ωB97M-V_charge_on_them_e": 0.93, "B3LYP-D4_bonds_to_the_centre_Å": {"ring N of C₃H₄N₂": [2.035], "H₂O": [1.978, 1.999, 2.017, 2.018, 2.038]}, "ωB97M-V_chemical_potential_less_that_with_no_outer_waters_kJ_per_mol": -84.9}]}, {"species": "C₃H₄N₂", "spin": "singlet", "the_ligands'_movable_protons_are_on": {"ring N": 1}, "most_positive_proton": {"on": "N", "ωB97M-V_charge_e": 0.366, "B3LYP-D4_bond_length_Å": 1.018}, "ωB97M-V_most_negative_donor's_charge_e": -0.34, "ωB97M-V_levels_eV": {"highest filled": -9.419, "lowest empty": 1.356}, "ωB97M-V_dipole_D": 3.29, "ωB97M-V_SMD_solvation_energy_kJ_per_mol": -28.4, "B3LYP-D4_zero_point_energy_kJ_per_mol": 186.8, "symmetry_number": 1, "searched": {"relaxations by the learned potential": 132, "constitutions ranked by DFT": 1, "forms that DFT began to relax": 1}, "its_clusters_with_outer_waters": [{"hydrogen_bonds_given_to_the_outer_waters": 1, "hydrogen_bonds_taken_from_them": 2, "ωB97M-V_charge_on_them_e": -0.06, "ωB97M-V_chemical_potential_less_that_with_no_outer_waters_kJ_per_mol": 16.0}, {"hydrogen_bonds_given_to_the_outer_waters": 1, "hydrogen_bonds_taken_from_them": 2, "ωB97M-V_charge_on_them_e": -0.07, "ωB97M-V_chemical_potential_less_that_with_no_outer_waters_kJ_per_mol": 16.1}, {"hydrogen_bonds_given_to_the_outer_waters": 1, "hydrogen_bonds_taken_from_them": 2, "ωB97M-V_charge_on_them_e": -0.06, "ωB97M-V_chemical_potential_less_that_with_no_outer_waters_kJ_per_mol": 13.5}]}, {"species": "[Ga(C₃H₄N₂)₂(H₂O)₄]³⁺", "spin": "singlet", "coordination_number": 6, "shape": "octahedral", "opposite_each_other": ["H₂O and H₂O", "H₂O and ring N of C₃H₄N₂", "H₂O and ring N of C₃H₄N₂"], "bonds_to_the_centre": [{"donor": "ring N of C₃H₄N₂", "B3LYP-D4_lengths_Å": [1.998, 2.001], "ωB97M-V_bond_orders": [0.49, 0.49]}, {"donor": "H₂O", "B3LYP-D4_lengths_Å": [2.016, 2.037, 2.043, 2.044], "ωB97M-V_bond_orders": [0.39, 0.38, 0.37, 0.37]}], "ωB97M-V_charges_e": {"Ga": 1.32, "C₃H₄N₂, on average": 0.35, "H₂O, on average": 0.25}, "the_ligands'_movable_protons_are_on": {"ring N": 2}, "most_positive_proton": {"on": "O", "ωB97M-V_charge_e": 0.456, "B3LYP-D4_bond_length_Å": 0.974}, "ωB97M-V_levels_eV": {"highest filled": -10.292, "lowest empty": 0.237}, "ωB97M-V_dipole_D": 15.0, "ωB97M-V_SMD_solvation_energy_kJ_per_mol": -1709.6, "B3LYP-D4_zero_point_energy_kJ_per_mol": 653.6, "symmetry_number": 2, "searched": {"relaxations by the learned potential": 220, "constitutions ranked by DFT": 6, "forms that DFT began to relax": 5}, "B3LYP-D4_harmonic_wavenumbers_cm⁻¹": "27 52 58 60 69 106 116 141 168 171 183 189 200 204 216 224 228 236 252 255 276 342 364 390 407 448 457 470 493 596 598 632 634 677 682 709 728 730 737 790 793 908 912 922 922 948 950 968 969 1059 1066 1078 1082 1140 1144 1212 1217 1293 1296 1398 1399 1449 1450 1535 1537 1564 1565 1588 1590 1592 1596 3270 3271 3278 3281 3287 3289 3568 3569 3710 3712 3715 3719 3786 3787 3788 3791", "B3LYP-D4_atoms_Å": "Ga 0.000 0.000 0.000; C -3.607 1.162 1.674; C -3.022 0.698 2.850; C -1.749 0.252 2.473; N -1.577 0.436 1.152; N -2.714 0.988 0.686; H -4.583 1.599 1.472; H -3.459 0.684 3.844; H -0.958 -0.185 3.077; C 1.883 -2.283 2.884; C 2.472 -1.071 3.238; C 1.957 -0.136 2.332; N 1.111 -0.747 1.484; N 1.079 -2.047 1.835; H 1.978 -3.285 3.298; H 3.179 -0.892 4.043; H 2.142 0.931 2.244; O 0.780 1.846 0.216; O -1.053 0.689 -1.610; O 1.524 -0.362 -1.302; O -0.720 -1.870 -0.399; H -0.446 -2.282 -1.238; H 2.135 -1.090 -1.088; H -0.672 1.444 -2.093; H 1.453 2.123 -0.430; H -2.801 1.214 -0.305; H -1.676 -2.026 -0.306; H 0.491 -2.701 1.318; H 0.169 2.595 0.334; H 1.300 -0.448 -2.246; H -1.324 0.033 -2.277", "its_clusters_with_outer_waters": [{"hydrogen_bonds_given_to_the_outer_waters": 8, "hydrogen_bonds_taken_from_them": 1, "ωB97M-V_charge_on_them_e": 0.75, "B3LYP-D4_bonds_to_the_centre_Å": {"ring N of C₃H₄N₂": [2.032, 2.045], "H₂O": [2.003, 2.004, 2.011, 2.015]}, "ωB97M-V_chemical_potential_less_that_with_no_outer_waters_kJ_per_mol": -77.0}], "the_first_cluster's_B3LYP-D4_atoms_Å": "Ga 0.000 0.000 0.000; C -3.808 0.399 1.656; C -3.175 0.057 2.848; C -1.826 -0.121 2.505; N -1.658 0.100 1.194; N -2.865 0.416 0.698; H -4.845 0.628 1.423; H -3.628 -0.048 3.830; H -0.979 -0.391 3.131; C 2.119 -2.194 2.821; C 2.649 -0.958 3.184; C 2.019 -0.031 2.341; N 1.168 -0.667 1.523; N 1.241 -1.973 1.829; H 2.301 -3.200 3.194; H 3.387 -0.758 3.957; H 2.132 1.048 2.279; O 0.423 1.901 0.502; O -1.152 0.605 -1.523; O 1.593 -0.035 -1.233; O -0.441 -1.912 -0.409; H 0.040 -2.354 -1.169; H 2.376 -0.597 -0.928; H -0.946 1.504 -1.903; H 1.089 2.321 -0.099; H -2.958 0.603 -0.300; H -1.412 -2.131 -0.514; H 0.673 -2.637 1.302; H -0.371 2.515 0.480; H 1.405 -0.283 -2.183; H -1.292 -0.019 -2.295; O -0.559 3.057 -2.391; H -0.718 3.324 -3.309; H 0.414 3.098 -2.250; O 1.107 -0.777 -3.740; H 1.615 -0.440 -4.494; H 0.151 -0.659 -3.951; O -2.976 -2.580 -0.804; H -3.416 -3.092 -0.110; H -3.628 -1.889 -1.098; O -3.971 0.482 -4.122; H -4.539 0.314 -4.891; H -3.881 1.448 -4.081; O 0.687 -3.186 -2.445; H 0.975 -2.451 -3.029; H -0.173 -3.493 -2.813; O -1.588 -0.833 -3.695; H -1.785 -1.794 -3.593; H -2.420 -0.402 -3.994; O -4.761 -0.797 -1.763; H -4.505 -0.296 -2.569; H -5.161 -0.145 -1.168; O 2.033 2.729 -1.503; H 2.236 1.779 -1.619; H 2.880 3.200 -1.495; O -1.554 3.624 0.147; H -2.450 3.283 0.294; H -1.416 3.582 -0.825; O -1.946 -3.517 -3.153; H -2.476 -4.145 -3.666; H -2.425 -3.368 -2.303; O 2.676 -4.032 -0.736; H 2.277 -4.372 0.079; H 1.919 -3.850 -1.338; O 3.634 -1.496 -0.495; H 3.327 -2.440 -0.504; H 3.904 -1.321 0.420"}], "run_times": ["a search by a learned potential (OrbMol-v2, with a cheap continuum), with single points by B3LYP-D4 in C-PCM water in PySCF, 3 runs (3 to 25 atoms): 18 to 666 s each on 8 vCPUs (AMD EPYC).", "relaxation of the likeliest forms by B3LYP-D4 in C-PCM water, in PySCF (25 atoms): 453 s on 8 vCPUs (AMD EPYC).", "a search by a learned potential (OrbMol-v2, with a cheap continuum), with single points and forces by B3LYP-D4 in C-PCM water in PySCF, 2 runs (25 to 28 atoms): 622 to 645 s each on 8 vCPUs (AMD EPYC).", "relaxation of the likeliest forms by B3LYP-D4 in C-PCM water, in PySCF, 2 runs (3 to 9 atoms): 17 to 26 s each on 4 vCPUs (AMD EPYC).", "vibrations by B3LYP-D4 in C-PCM water, in PySCF, 2 runs (3 to 9 atoms): 5 to 80 s each on 4 vCPUs (AMD EPYC, Intel Xeon).", "def2-TZVPD single points in PySCF, in four functionals in SMD water, and in ωB97M-V also in C-PCM and a vacuum, 5 runs (3 to 25 atoms): 11 to 870 s each on 4 vCPUs (AMD EPYC, Intel Xeon).", "vibrations by B3LYP-D4 in C-PCM water, in PySCF, 2 runs (25 to 31 atoms): 594 to 1,517 s each on 16 vCPUs (AMD EPYC).", "a search of outer waters by a learned potential (OrbMol-v2, with a cheap continuum), 5 runs (45 to 67 atoms): 779 to 2,559 s each on 32 vCPUs (AMD EPYC).", "relaxation with outer waters by B3LYP-D4 in C-PCM water, in PySCF, 4 runs (45 to 61 atoms): 387 to 1,315 s each on 16 vCPUs (AMD EPYC).", "vibrations with outer waters by B3LYP-D4 in C-PCM water, in PySCF, 10 runs (45 to 67 atoms): 1,292 to 5,099 s each on 32 vCPUs (AMD EPYC).", "def2-TZVPD single points in PySCF, in three functionals in SMD water, 2 runs (61 to 67 atoms): 1,209 to 1,347 s each on 32 vCPUs (AMD EPYC).", "def2-TZVPD single points in PySCF, in three functionals in SMD water, 3 runs (45 atoms): 629 to 768 s each on 16 vCPUs (AMD EPYC).", "a search by a learned potential (OrbMol-v2, with a cheap continuum), with single points and forces by B3LYP-D4 in C-PCM water in PySCF (31 atoms): 666 s on 16 vCPUs (AMD EPYC).", "relaxation of the likeliest forms by B3LYP-D4 in C-PCM water, in PySCF (31 atoms): 431 s on 16 vCPUs (AMD EPYC).", "def2-TZVPD single points in PySCF, in four functionals in SMD water, and in ωB97M-V also in C-PCM and a vacuum, 2 runs (31 atoms): 1,212 to 1,236 s each on 8 vCPUs (AMD EPYC).", "relaxation with outer waters by B3LYP-D4 in C-PCM water, in PySCF (67 atoms): 1,010 s on 32 vCPUs (Intel Xeon)."]}